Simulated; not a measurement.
{"formula": "SrNH", "space_group": "Pnma", "property": "point defect", "of": {"defect": "P on N's site"}, "method": {"name": "r²SCAN supercell at one k-point, searched from several starting structures in PBEsol, relaxed in VASP, given its energies by single points in our DFT code, corrected for its size, and set against HSE06's band edges", "program": "VASP 6.6.1 for the supercells' structures, with our DFT code for their energies, our DFT code for the band edges and the permittivity, and pydefect 0.10.1 for the correction", "known_error": "This sort of defect wasn't checked systematically, but donors' levels deeper than 0.1 eV were 0.4 eV from measured ones on average, and anion vacancies' 0.6 eV; formation energies were 0.5 eV off for Schottky and Frenkel pairs, nearly all in halides, and a like calculation of neutral oxygen vacancies was 0.8 eV off. All those tests but the oxygen vacancies' had VASP's energies for the supercells, and not our DFT code's. The cells weren't relaxed again in our DFT code, which would usually change the energies only slightly. A capture's relaxation and emission peak are more sensitive to that."}, "notes": ["Charges from +4 to −2 were calculated, in a supercell of 72 atoms whose images lie 10.2 Å apart. There, at one mean-value k-point, away from Γ, VASP relaxed 27 defect structures with PBEsol, and then, with r²SCAN, the best at each charge that the defect held. A relaxation stops, often at its first step in the second functional, once it is predicted to gain under 4 meV more in the first or 8 meV in the second, and that gain is counted. One that runs out of steps may have up to 50 meV left. The size correction (after Kumagai and Oba) uses a static permittivity of 18 to 45 by axis.", "The remaining notes are on the crystal's structure and ground state.", "The gap in r²SCAN is typically 20 to 30% too narrow, by our tests."], "caution": "The crystal's structure or ground state is in some doubt; see the notes after the results.", "structure": {"cell": {"a": 7.535, "b": 3.945, "c": 5.6}, "sites": [["Sr", "4c", 0.1472, 0.25, 0.1918], ["N", "4c", 0.1156, 0.25, 0.7371], ["H", "4c", 0.018, 0.25, 0.6084]], "relaxed_in": "r²SCAN", "starting_structure": "a calculated one from the Materials Project"}, "values": {"host_band_gap_eV": 3.17, "stable_charges": null, "transition_levels": [{"charges": "+4/0", "above_valence_band_eV": null, "below_conduction_band_eV": null}, {"charges": "0/-2", "above_valence_band_eV": 2.77, "below_conduction_band_eV": 0.4}], "formation_energy_with_fermi_level_at_valence_band_top_eV": {"+4": null, "+3": -0.26, "+2": null, "0": 1.9, "-1": 5.05, "-2": 7.45}, "formation_energy_with_fermi_level_in_mid_gap_eV": 1.9, "growth_for_these_energies": {"favours_the_defect": "most", "chemical_potentials_from_elements_at_0_K_eV": {"P": -2.58, "N": -1.15}, "in_equilibrium_with": ["H₂ gas at 1000 K and 1 bar", "solid Sr₂NH from the Materials Project", "solid Sr₂PN₃ (structure by analogy)"]}}, "ground_state": {"method": "r²SCAN", "program": "our DFT code", "energy_above_hull_meV_per_atom": 0, "magnetic_order": "none"}, "notes_on_the_results": {"notes": ["Aligned by the mean electrostatic potential, HSE06's valence-band top lies 0.55 eV below r²SCAN's, and its conduction-band bottom 0.23 eV above r²SCAN's, whose gap is 2.38 eV with the supercell's settings. Unless it is said below, a deep level stays put while those edges move, so its depth changes by that edge's shift.", "The formation energies and levels are from single points in our DFT code with r²SCAN, at the same k-point, on the structures that VASP relaxed: the perfect cell's and the defect's at charges of +4, +3, +2, +1, 0, −1 and −2, and also as the trapped hole distorts it. The elements' energies are our DFT code's too, as the chemical potentials are. The structures, the spins, the orbitals that decide which states count and the relaxation that follows a capture are VASP's. So are r²SCAN's own gap and band edges above.", "The level (0/−2) takes more than one electron at once (negative U), and there the charge −1 lies 0.38 eV higher.", "At a charge of 0, it has 2 H at 2.41 to 2.59 Å and 6 Sr at 2.88 to 2.98 Å, where N had 1 H at 1.03 Å and 6 Sr at 2.56 to 3.06 Å, and lies 0.3 Å off the site, and one H atom has moved 1.9 Å away from the defect's site. At a charge of −2, it has 4 H at 2.63 to 2.86 Å and 6 Sr at 2.79 to 3.06 Å, where N had 1 H at 1.03 Å and 6 Sr at 2.56 to 3.06 Å, and lies 0.4 Å off the site, and 4 H atoms have moved 1.0 to 1.2 Å off their sites. At a charge of +4, it has 2 N at 1.74 to 1.79 Å, where N had 1 H at 1.03 Å (of which 1 H is now 2.24 Å away), and lies 1.2 Å off the site, and 2 H atoms have moved 1.9 to 2.0 Å off their sites.", "At a charge of +2 it or the atoms near it can rearrange, but the best such structure that was found didn't come out stable: it has 1 N at 1.84 Å, where N had 1 H at 1.03 Å (of which 1 H is now 2.34 Å away), and lies 0.6 Å off the site, and 2 H atoms have moved 1.9 to 2.0 Å off their sites.", "With the Fermi level at the valence-band top, the formation energy is 1.12 eV at a charge of +1. By these runs that charge is never stable.", "H₂ and N₂ are taken as no richer than at 1000 K and 1 bar, and all else is at 0 K. With the Fermi level near enough to the valence-band top its energy is below zero, so it would form until it had pushed the Fermi level back. The supercell's shape and volume were held, and the strain around this P reaches its images, so the formation energies may be too high or too low.", "The size correction reaches 1.8 eV, so the energy at a charge of +4 is less sure. No charge more positive than +4 was calculated, though it may reach one, so a level may be missing, and the formation energy too high. An electron that might trap itself beside it wasn't sought. Only the nearest neighbours are listed, so longer bonds may be left out. HSE06 often makes so wide a gap too narrow, by a few tenths of an eV or, in the widest, by over 2 eV, so levels may lie further from one edge or both than is given, and one just inside the true gap may be missed. The edges' error also passes into the formation energies of charged states, and of those with a shallow or localised carrier.", "With two or more holes, this defect may have a lower structure than the search found, since the atoms around it can then bond or move in more ways than were tried. So the values that this is likeliest to change aren't given, and the others are for the structures that were found.", "The remaining notes are on the crystal's structure and ground state.", "Learned potentials relaxed some other structures of this formula and put them higher, and DFT didn't calculate them, so one may still be lower."]}, "run_times": {"this_property": ["Our DFT code, r²SCAN single point (12 atoms, 48 k-points): 6 s on 4 vCPUs (Intel Xeon).", "Our DFT code, HSE06 single point with band energies (12 atoms, 64 k-points, bands at 1 k-point): 32 s on 16 vCPUs (AMD EPYC).", "Our DFT code, r²SCAN single point with band energies (12 atoms, 108 k-points, bands at 4 k-points): 8 s on 4 vCPUs (Intel Xeon).", "Our DFT code, r²SCAN DFPT Γ-point phonons, permittivity and Born charges with their ground state (12 atoms, 96 k-points, further k-points of its own for the field's response): 24 s on 16 vCPUs (AMD EPYC).", "pydefect, finite-size charge corrections, 43 runs: 2 to 5 s each on 4 vCPUs, summing to 1.9 min.", "Our DFT code, r²SCAN single point, 9 runs (72 atoms, 1 k-point): from 16 s (charged cell) to 48 s (spin-polarised, charged cell) on 4 vCPUs (Intel Xeon), summing to 4.2 min.", "Our DFT code, r²SCAN single point with band energies (12 atoms, 108 k-points, bands at 16 k-points): 14 s on 4 vCPUs (Intel Xeon).", "Its runs, timed or not, include those on the perfect crystal, and any on an element, but not those behind its hull of competing phases."]}}